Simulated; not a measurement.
{"material": "amorphous SiO₂/largely crystalline HfO₂ with an oxide layer of 50% Sr and 50% Zr", "family": "dipole layers between amorphous silica and largely crystalline hafnia", "design": {"dopant": "Zr", "codopant": "Sr", "share": 50}, "added_cations_1e14_per_cm2": {"Sr": 3.63, "Zr": 3.63}, "method": "Learned potentials made this structure. NEP89 quenched the two films, and PET-MAD relaxed them, and then, with every mass set to 25 u, melted the middle of the stack at 5000 K, held it at 3200 K for 4.5 ps, cooled it to 1400 K in 9 ps and then to 100 K, and relaxed it. r²SCAN at 500 eV (PAW, Γ point, dipole correction) then relaxed it for up to 12 steps, towards 0.12 eV/Å. Atoms tagged 0 stayed where the potentials put them, and those tagged 2 moved as one body. The undoped stacks' and crystalline oxides' values were calculated beforehand in the DFT code, with the same PAW files. A threshold shift is the vacuum step of a blank, which is the same stack with a layer of HfO₂, less this stack's.", "check_against_measurements": "This method missed its check: for six elements, differences between mean shifts were 0.32 V off, where 0.25 was allowed and predicting no change gives 0.44. That supports a large change's direction, and not its size. The other quantities are unchecked. Measured with Sr alone, in other stacks: the most negative of five caps of unknown dose (Kirsch et al., Applied Physics Letters, 2008), whose shifts were 0.25 to 0.6 V in size (Sivasubramani et al., VLSI Symposium 2007). No measured shift was compared for Zr.", "limits": "There is no silicon channel, gate metal or fixed charge, and the layer was put at the interface by hand. The potentials have no explicit long-range electrostatics. PET-MAD's energies favour large dipoles more than r²SCAN's do, so it probably exaggerates differences between layers. The slab's free faces can set its gap. The melt's height is fixed by an assumed volume for each oxide, which the added thickness mostly repeats.", "note": "This is one small glass. Its step scatters from glass to glass by 0.6 to 1.2 V, depending on the layer, so only the mean of many is a prediction. A state's shares are as the DFT code divides it among the atoms, and another division would give other shares.", "zero_of_the_shifts": "The blank only adds HfO₂ to HfO₂, which should shift nothing, yet its vacuum step lies 0.26 ± 0.05 V from that of the stack with no layer, for an unknown cause. So the zero of these shifts is unsure by about that much, and those from the blank were mostly more negative than the measured ones.", "threshold_shift_of_all_cells_V": {"mean": -0.602, "standard_error": 0.078, "cells": 128, "mean_from_the_stack_with_no_layer": -0.338}, "r2SCAN": {"vacuum_step_hafnia_less_silica_eV": 1.084, "slab_gap_eV": 3.113, "highest_filled_state_shares": {"Si": 0.0, "O": 0.95, "Hf": 0.04, "Sr": 0.0, "Zr": 0.0}, "lowest_empty_state_shares": {"Si": 0.31, "O": 0.67, "Hf": 0.0, "Sr": 0.01, "Zr": 0.0}, "threshold_shift_V": -2.325, "largest_force_left_eV_per_angstrom": 0.42, "dopants": {"Sr": {"effective_coordination_number": 5.62, "oxygen_bond_angstrom": 2.529, "share_of_its_oxygens_on_Si": 0.65, "share_of_its_oxygens_on_Hf": 0.35}, "Zr": {"effective_coordination_number": 5.33, "oxygen_bond_angstrom": 2.085, "share_of_its_oxygens_on_Si": 0.55, "share_of_its_oxygens_on_Hf": 0.4}}, "Si_O_Si_bridges": 41, "oxygens_on_one_Si": 15, "O_O_bonds": 0}, "structure_from_the_learned_potentials": {"cell_angstrom": [10.5, 10.5, 29.0], "elements": "Si Si O O O O Si Si O Si Si Si O O Si O O O O O Si Si Si O Si Si O O Si Si O Si O O O O O Si Si O O O O O O O O O O O Si O Si O O O Si O O O Si O O O O O O O O Si Si O O O O O Hf Hf Hf O O O Hf O O O O O Hf O Hf O Hf O O O O Hf O O Hf O Hf Hf Hf O O Hf Hf O Hf O O O O O Hf O O O O O Hf Hf Hf O Hf O Hf O O O O O O Hf O O O O O Hf O Hf O Sr Sr O Sr O O Sr O O O O Zr Zr O Zr Zr O O O", "tags": "11101110100010000010101010011111000100001110011001001010010111100110010111211111121212222121212112221222111211222212111221212112221111222222112111111111111111111111", "positions_angstrom": [[3.883, 8.488, 12.486], [8.145, 1.036, 9.212], [1.764, 5.712, 9.543], [2.651, 1.291, 7.175], [5.48, 8.604, 12.59], [0.873, 9.52, 19.367], [5.529, 7.485, 16.783], [8.625, 1.405, 6.065], [5.601, 6.708, 11.195], [2.862, 2.906, 7.105], [1.826, 6.92, 8.458], [10.411, 3.842, 6.016], [2.511, 6.04, 15.136], [6.499, 3.457, 7.339], [7.624, 4.631, 7.383], [4.256, 3.054, 6.184], [7.015, 5.874, 6.559], [8.949, 10.359, 5.643], [7.638, 9.353, 11.989], [7.37, 8.236, 5.517], [9.011, 6.499, 13.412], [3.783, 0.12, 7.212], [2.631, 4.33, 9.878], [3.461, 9.398, 6.181], [6.745, 7.941, 11.705], [7.291, 8.768, 8.723], [8.755, 1.414, 7.709], [7.731, 6.896, 12.518], [8.794, 10.453, 11.999], [7.706, 3.929, 10.339], [8.369, 1.15, 13.042], [2.971, 5.681, 13.621], [2.096, 7.242, 5.312], [6.136, 8.044, 7.833], [7.091, 1.838, 5.579], [1.857, 4.658, 13.015], [9.135, 4.276, 6.928], [0.604, 6.722, 5.799], [6.324, 7.329, 6.37], [3.176, 3.6, 8.564], [8.895, 4.988, 13.963], [3.377, 9.495, 13.656], [7.525, 2.418, 9.791], [7.843, 4.937, 8.947], [9.776, 2.42, 5.434], [7.47, 7.911, 10.074], [1.586, 8.378, 9.214], [1.421, 3.504, 6.599], [3.222, 7.095, 7.635], [9.101, 4.249, 11.103], [3.409, 7.758, 6.157], [8.639, 8.682, 7.764], [5.153, 5.235, 11.639], [4.869, 7.239, 5.648], [3.348, 9.022, 11.053], [10.0, 7.893, 5.534], [8.78, 8.806, 6.116], [1.716, 0.47, 10.226], [7.026, 10.352, 8.971], [6.415, 4.251, 11.279], [1.685, 1.794, 11.251], [3.012, 7.136, 12.811], [1.593, 3.249, 10.472], [5.224, 0.85, 6.988], [3.758, 9.966, 8.674], [9.305, 7.512, 14.668], [3.886, 4.758, 10.742], [0.204, 5.249, 5.179], [0.657, 6.54, 7.417], [2.581, 9.634, 9.79], [5.748, 2.313, 6.467], [9.087, 0.449, 10.418], [4.497, 8.513, 17.493], [9.494, 8.368, 17.789], [7.961, 2.529, 23.816], [7.88, 2.59, 16.538], [2.285, 2.533, 18.271], [7.578, 5.393, 18.732], [5.23, 7.882, 19.703], [6.587, 8.233, 15.764], [6.387, 2.334, 20.22], [2.711, 6.033, 23.809], [2.586, 9.201, 18.13], [10.402, 2.532, 23.759], [3.078, 1.711, 12.063], [7.963, 6.027, 23.811], [2.704, 9.532, 23.813], [10.356, 7.784, 21.802], [9.107, 7.78, 23.388], [6.69, 7.224, 17.998], [6.52, 9.528, 22.288], [1.031, 2.643, 19.993], [9.108, 0.778, 23.391], [1.146, 6.088, 20.262], [7.634, 4.275, 21.999], [6.057, 4.082, 18.29], [9.217, 6.164, 19.555], [3.854, 0.78, 23.389], [5.107, 0.779, 21.804], [7.636, 0.776, 22.002], [4.627, 4.354, 19.739], [5.107, 7.778, 21.802], [3.855, 7.781, 23.386], [3.857, 4.281, 23.39], [10.223, 10.479, 17.555], [8.732, 0.597, 18.675], [8.401, 5.548, 16.793], [1.271, 6.033, 22.282], [0.147, 7.62, 19.442], [6.287, 5.977, 20.225], [6.521, 6.027, 22.287], [7.635, 7.78, 22.0], [5.107, 4.279, 21.805], [10.358, 0.78, 21.803], [3.75, 9.277, 19.874], [10.404, 6.032, 23.756], [9.666, 3.562, 16.575], [3.104, 0.674, 18.202], [0.357, 1.955, 17.281], [2.385, 7.784, 21.994], [2.386, 0.783, 21.997], [6.279, 9.542, 20.141], [6.52, 2.526, 22.289], [7.459, 2.04, 18.551], [1.268, 9.533, 22.283], [9.305, 10.462, 15.729], [4.826, 0.652, 19.629], [10.399, 9.533, 23.758], [1.271, 2.532, 22.285], [2.71, 2.532, 23.814], [10.258, 3.062, 14.69], [3.233, 3.635, 16.801], [5.921, 0.911, 17.946], [4.151, 6.248, 18.915], [5.146, 9.528, 23.756], [9.108, 4.277, 23.386], [5.152, 2.528, 23.762], [5.153, 6.032, 23.762], [7.956, 9.529, 23.821], [2.386, 4.282, 21.999], [2.625, 4.44, 19.073], [0.208, 4.407, 19.637], [10.357, 4.278, 21.8], [8.392, 7.502, 16.436], [0.613, 4.623, 17.584], [9.573, 6.552, 10.17], [5.516, 3.798, 15.809], [0.437, 2.075, 12.278], [1.165, 8.513, 14.415], [4.829, 6.132, 16.324], [10.324, 6.384, 12.451], [6.779, 0.346, 15.523], [4.897, 1.645, 14.816], [1.555, 0.792, 14.61], [3.874, 2.468, 19.712], [8.858, 3.698, 18.791], [2.813, 5.613, 17.314], [10.134, 1.043, 14.171], [1.36, 9.586, 16.642], [10.421, 4.13, 12.837], [3.346, 0.988, 13.892], [10.17, 9.928, 12.75], [1.676, 7.279, 18.046], [4.528, 5.1, 13.205]]}, "structure_after_r2SCAN": {"cell_angstrom": [10.5, 10.5, 29.0], "elements": "Si Si O O O O Si Si O Si Si Si O O Si O O O O O Si Si Si O Si Si O O Si Si O Si O O O O O Si Si O O O O O O O O O O O Si O Si O O O Si O O O Si O O O O O O O O Si Si O O O O O Hf Hf Hf O O O Hf O O O O O Hf O Hf O Hf O O O O Hf O O Hf O Hf Hf Hf O O Hf Hf O Hf O O O O O Hf O O O O O Hf Hf Hf O Hf O Hf O O O O O O Hf O O O O O Hf O Hf O Sr Sr O Sr O O Sr O O O O Zr Zr O Zr Zr O O O", "tags": "11101110100010000010101010011111000100001110011001001010010111100110010111211111121212222121212112221222111211222212111221212112221111222222112111111111111111111111", "positions_angstrom": [[4.056, 8.545, 12.269], [8.191, 0.989, 9.226], [1.797, 5.735, 9.54], [2.651, 1.291, 7.175], [5.632, 8.795, 12.07], [1.068, 9.677, 18.936], [5.627, 7.715, 16.126], [8.625, 1.405, 6.065], [5.807, 6.62, 11.147], [2.862, 2.906, 7.105], [1.826, 6.92, 8.458], [10.411, 3.842, 6.016], [2.481, 6.198, 14.735], [6.499, 3.457, 7.339], [7.624, 4.631, 7.383], [4.256, 3.054, 6.184], [7.015, 5.874, 6.559], [8.949, 10.359, 5.643], [8.023, 9.144, 12.061], [7.37, 8.236, 5.517], [9.244, 6.494, 13.277], [3.783, 0.12, 7.212], [2.664, 4.359, 9.877], [3.461, 9.398, 6.181], [6.95, 7.866, 11.644], [7.291, 8.768, 8.723], [8.755, 1.414, 7.709], [7.839, 6.727, 12.493], [9.046, 10.378, 12.019], [7.752, 3.876, 10.304], [8.591, 1.052, 13.057], [3.092, 5.721, 13.331], [2.096, 7.242, 5.312], [6.136, 8.044, 7.833], [7.091, 1.838, 5.579], [2.059, 4.687, 12.638], [9.135, 4.276, 6.928], [0.604, 6.722, 5.799], [6.324, 7.329, 6.37], [3.176, 3.6, 8.564], [9.281, 5.01, 13.947], [3.697, 9.462, 13.551], [7.565, 2.372, 9.762], [7.843, 4.937, 8.947], [9.776, 2.42, 5.434], [7.577, 7.9, 10.027], [1.552, 8.387, 9.153], [1.421, 3.504, 6.599], [3.222, 7.095, 7.635], [9.162, 4.206, 10.995], [3.409, 7.758, 6.157], [8.639, 8.682, 7.764], [5.267, 5.184, 11.538], [4.869, 7.239, 5.648], [3.22, 9.179, 11.033], [10.0, 7.893, 5.534], [8.78, 8.806, 6.116], [1.592, 0.494, 9.952], [7.026, 10.352, 8.971], [6.474, 4.125, 11.262], [1.671, 1.774, 11.009], [3.286, 7.128, 12.479], [1.523, 3.32, 10.371], [5.224, 0.85, 6.988], [3.758, 9.966, 8.674], [9.591, 7.652, 14.336], [4.006, 4.784, 10.595], [0.204, 5.249, 5.179], [0.657, 6.54, 7.417], [2.512, 9.667, 9.705], [5.748, 2.313, 6.467], [9.139, 0.378, 10.392], [4.523, 8.711, 16.764], [9.499, 8.612, 17.624], [8.154, 2.685, 23.174], [8.02, 2.809, 15.859], [2.439, 2.712, 17.608], [7.756, 5.701, 18.08], [5.387, 8.042, 19.097], [6.692, 8.48, 15.131], [6.496, 2.639, 19.568], [2.904, 6.19, 23.168], [2.698, 9.387, 17.542], [10.595, 2.688, 23.117], [3.164, 1.69, 11.599], [8.156, 6.184, 23.169], [2.897, 9.689, 23.172], [10.549, 7.941, 21.16], [9.3, 7.937, 22.747], [6.764, 7.524, 17.382], [6.713, 9.685, 21.647], [1.171, 2.781, 19.304], [9.301, 0.934, 22.749], [1.331, 6.168, 19.61], [7.826, 4.432, 21.357], [6.282, 4.315, 17.621], [9.374, 6.274, 19.074], [4.047, 0.936, 22.747], [5.299, 0.935, 21.162], [7.828, 0.933, 21.361], [4.868, 4.451, 19.116], [5.3, 7.934, 21.16], [4.047, 7.938, 22.744], [4.05, 4.437, 22.749], [10.28, 10.647, 17.398], [8.806, 0.963, 18.356], [8.627, 6.042, 16.27], [1.464, 6.19, 21.641], [0.297, 7.752, 18.974], [6.471, 6.171, 19.59], [6.714, 6.184, 21.646], [7.827, 7.936, 21.359], [5.299, 4.436, 21.164], [10.551, 0.936, 21.161], [3.905, 9.448, 19.232], [10.596, 6.189, 23.114], [9.71, 3.937, 15.927], [3.257, 0.835, 17.532], [0.323, 1.989, 16.572], [2.577, 7.941, 21.353], [2.579, 0.94, 21.356], [6.439, 9.71, 19.482], [6.713, 2.682, 21.647], [7.55, 2.339, 17.9], [1.461, 9.69, 21.642], [9.236, 10.244, 15.566], [4.973, 0.794, 18.983], [10.591, 9.69, 23.116], [1.464, 2.689, 21.644], [2.902, 2.689, 23.173], [10.549, 3.066, 14.274], [3.395, 3.805, 16.164], [6.079, 1.117, 17.312], [4.33, 6.424, 18.324], [5.338, 9.685, 23.114], [9.301, 4.434, 22.744], [5.344, 2.685, 23.121], [5.346, 6.189, 23.12], [8.149, 9.686, 23.18], [2.578, 4.438, 21.357], [2.892, 4.562, 18.468], [0.277, 4.532, 19.032], [10.55, 4.435, 21.159], [8.534, 8.078, 15.98], [0.82, 4.667, 17.012], [9.613, 6.51, 10.024], [5.664, 3.981, 15.221], [0.482, 1.985, 12.068], [1.419, 8.473, 14.197], [4.961, 6.343, 15.676], [10.437, 6.322, 12.192], [6.924, 0.538, 14.948], [5.126, 1.856, 14.175], [1.894, 0.972, 14.261], [4.024, 2.595, 19.049], [8.983, 3.953, 18.064], [2.97, 5.797, 16.833], [10.414, 1.027, 14.235], [1.309, 9.819, 16.2], [10.652, 4.064, 12.532], [3.611, 1.004, 13.424], [10.481, 9.96, 12.693], [1.792, 7.466, 17.44], [4.627, 5.055, 13.067]]}, "run_times": ["melt and quench of 2 cells with the learned potential PET-MAD, 64 runs (164 atoms): 3,184 to 4,962 s each on 4 vCPUs (AMD EPYC, Intel Xeon).", "r²SCAN relaxation, 128 runs (164 atoms): 120 to 1,260 s each on 16 vCPUs (AMD EPYC, Intel Xeon).", "HSE06 single point, 4 runs (164 atoms): 461 to 1,024 s each on 16 vCPUs (AMD EPYC, Intel Xeon)."]}